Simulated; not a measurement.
{"formula": "ScAlGe", "space_group": "Pnma", "property": "orbital make-up of the electronic states", "method": {"name": "r²SCAN, with Löwdin's projections of the states", "program": "our DFT code", "known_error": "In our tests on 61 crystals, our DFT code and VASP agreed within 0.05 eV on a centre and 1 point on a share nine times in ten, but another choice of orbitals often changes a share by 10 to 60% of itself, and typically moves a centre by 0.1 eV, or by 0.3 for an early metal's d and 0.7 for a metal's p."}, "notes": ["Our DFT code projects the states on free atoms' orbitals, made orthogonal by Löwdin's method, and our own script averages over energy, so counts and shares are approximate.", "A shell's centre is the mean energy of the middle 80% of its filled states, over all its element's atoms, and its marks are the means around their 10% and 90% points. Its count includes its share of the bonds, so a formally empty shell has one too.", "Energies are from the Fermi level, and states are counted down to −17 eV. A shell may have gaps between its marks, so its centre is a mean and needn't be a level. Weight in a distant band can pull a mark far out, and the centre too.", "Densities of states are of both spins, and are converged to about 5%, except beside narrow peaks and in dips. Those at the Fermi level are averaged over about 0.1 eV, so beside a steep edge they take in its tail.", "The rest of the states lies in shells that aren't named, such as most elements' outer s, or in no orbital, as between the atoms. Most metals' empty p shells aren't projected on, so their neighbours' counts and shares take in part of that weight.", "The d shell of Sc is wide enough to take in part of the neighbours' states, so its weight in the filled states and at the Fermi level can be too high."], "structure": {"cell": {"a": 6.589, "b": 3.931, "c": 8.24}, "sites": [["Sc", "4c", 0.0243, 0.25, 0.1711], ["Al", "4c", 0.1605, 0.25, 0.5729], ["Ge", "4c", 0.2725, 0.25, 0.8754]], "relaxed_in": "r²SCAN", "starting_structure": "a calculated one from the Alexandria database"}, "values": {"filled_shells": {"Sc 3d": {"electrons_per_atom": 2.0, "centre_eV": -2.06, "lower_mark_eV": -6.4, "upper_mark_eV": -0.4}, "Al 3p": {"electrons_per_atom": 2.1, "centre_eV": -4.69, "lower_mark_eV": -10.4, "upper_mark_eV": -1.0}, "Ge 4s": {"electrons_per_atom": 1.3, "centre_eV": -9.63, "lower_mark_eV": -11.5, "upper_mark_eV": -4.2}, "Ge 4p": {"electrons_per_atom": 3.1, "centre_eV": -3.97, "lower_mark_eV": -6.8, "upper_mark_eV": -1.8}}, "states_at_the_fermi_level_per_eV_per_atom": 0.33, "mean_states_per_eV_per_atom_in_ranges_from_the_fermi_level": {"−1.5 to 0 eV": 0.37, "−0.3 to 0 eV": 0.24, "0 to 0.3 eV": 0.59, "0 to 1.5 eV": 0.57}, "shares_at_the_fermi_level_percent": {"Sc 3d": 54, "Al 3p": 15, "Ge 4p": 15, "Ge 4s": 4, "the rest": 13}, "states_at_the_fermi_level_per_eV_per_atom_of_its_element": {"Sc 3d": 0.53, "Al 3p": 0.14, "Ge 4s": 0.035, "Ge 4p": 0.14}}, "ground_state": {"method": "r²SCAN", "program": "our DFT code", "energy_above_hull_meV_per_atom": 52, "magnetic_order": "none"}, "notes_on_the_results": {"notes": ["Within 1.5 eV of the Fermi level the density of states, per eV and atom and averaged over about 0.1 eV, is highest (0.68) at +0.25 eV. Within 1.5 eV of the Fermi level it is lowest (0.23) at −0.10 eV.", "The remaining notes are on the crystal's structure and ground state.", "The crystal lies 52 meV per atom above another structure of this formula, one from the Materials Project in space group Cmcm."]}, "run_times": {"this_property": ["Our DFT code, r²SCAN single point with density of states (12 atoms, 270 k-points, 1,360-point k-mesh for the density of states): 40 s on 16 vCPUs (Intel Xeon)."]}}